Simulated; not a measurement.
{"fragment": "SiH3", "formula": "SiH3", "covered_by": "PF3*, 2 in the cell, or 1.7 a nm²", "face": "NiSi₂(111)", "about": "Part of a network of reactions for the thermal atomic layer deposition of NiSi2 on itself. The slab was cut from the crystal at rev-vdW-DF2's lattice (a = 5.437 Å), and is 10.9 Å thick, with its lowest 50% of atoms held and Si outermost. In rev-vdW-DF2 it had the lowest surface energy of 18 endings of 9 low-index faces that aren't polar, each in its smallest cell, at chemical potentials midway between those of the film's equilibria with its two neighbouring solids. In rev-vdW-DF2's tests of this slab with Cl, CO and an adatom, a finer k-mesh than the energies' moved an energy of adsorption by up to 0.02 eV (2.5%), a wider cell (where the site was the same) by 0.009 eV (1.1%), and more held layers by 0.01 eV (1.2%), where the percentages are of those energies' mean size.", "method": "Plane-wave PAW DFT in our DFT code. rev-vdW-DF2 made the structures and vibrations, from starts that learned potentials proposed, and r²SCAN+rVV10, optB88-vdW and RPBE are single points on those structures. optB88-vdW is close kin to rev-vdW-DF2, so their agreement shows little. RPBE has no dispersion, so it binds large fragments too weakly, to the slab and to each other. A star marks what is adsorbed. Energies are electronic, with no zero-point energy unless they say so. PET-MAD ran with D3 dispersion. The slab is Ni36Si72, with its lowest 54 atoms held, in a cell of 1.15 nm² by 27.5 Å, with a dipole correction. Its k-mesh is 2×2 shifted for structures and 3×3 shifted for energies, which are extrapolated from a Gaussian smearing of 0.2 eV. Each energy had a search for lower electronic states. rev-vdW-DF2's also tested for a magnet, and the other methods have spin only where it found one. In a bond or a structure the slab's atoms are marked (s) and the layer's (l), and z is from the slab's highest atom under the layer alone. Atoms count as bonded within 1.22 times the sum of their covalent radii plus 0.1 Å, and hollows of different stacking aren't told apart. Wavenumbers are with the slab held still, so by the reduced mass the stretch of a bond to one of its atoms is too low, by up to about half where that atom is much the lighter. The layer is held still too, so the stretch of a heavy atom's bond to one of its light atoms can be several times too low. The layer's copies are spectators, and whatever the equation names is added to them. Every structure has that same count, which stay whole on the slab but are arranged anew, and its energy is taken against the layer alone, as its own search arranged it, which needn't be the lowest way. What is added can squeeze the spectators into the rest of a small cell, which can cost more than on a wide face at this coverage. Only a metal atom that is added, bare or in a complex, may bond to spectators, and not if one of its ligands is their like. Any other bond to one counts as another species, and so as another step. Whether such a layer would form, or last at a process's temperature, isn't tested here.", "the_layer_alone_in_rev-vdW-DF2": {"copies_by_their_bonds": {"P to 1 Si": 2}}, "known_errors": ["Against 9 binding energies of H, O and small molecules on Ru, Rh and Ir, derived from measurements, the mean absolute error was 0.33 eV (29% of the mean size) in rev-vdW-DF2, 0.49 (43%) in r²SCAN+rVV10, 0.33 (29%) in optB88-vdW and 0.29 (25%) in RPBE. In rev-vdW-DF2, all of them were too strong. RPBE's error is mostly that of NH₃ and two alkanes, which it binds too weakly or not at all. In rev-vdW-DF2, 7 differences between them of over 0.2 eV (0.61 on average) were 25% off, and 100% had the right sign. So rev-vdW-DF2 missed our pass mark (0.2 eV and 25%, with differences under 50% off and 85% right in sign). Trends between faces are barely tested. No measured case had a halogen, a precursor or a large ligand, or was on Mo or a compound.", "That check is of clean faces. Among spectators only two values were checked, water's binding among O on Ru and CO's barrier to burning among O on Rh (with 0.44 of a layer, against the measured 0.5), and the mean absolute error was 0.18 eV (20% of the mean size) in rev-vdW-DF2, 0.33 (37%) in r²SCAN+rVV10, 0.18 (21%) in optB88-vdW and 0.27 (30%) in RPBE. These are too few for a pass.", "A lower arrangement may exist. A fragment that is no step's reactant has seldom had such a start.", "Of 161 random states and tops on covered faces, a search twice as long from another seed found one lower by over 0.1 eV for 29 (18%), by 1.12 eV at most, and only a higher one for 25. It found one for 1 of the 2 that had none.", "In 14 random cases with no spin in the narrower cells, VASP's r²SCAN+rVV10 gave the saddles' heights over their two ends within 0.008 eV of this program's on average (1.0% of their mean size), and 0.04 eV at worst."], "search": "The learned potential PET-MAD relaxed 65 starts, and then 32 changes to the lowest. Another learned potential relaxed the lowest again. DFT relaxed 4 of the proposed structures.", "reaction": "SiH4(g) → SiH3* + 0.5 H2(g)", "its_energy_eV": {"covered": {"rev-vdW-DF2": -0.72, "r²SCAN+rVV10": -0.79, "optB88-vdW": -0.77, "RPBE": -0.38, "range": "0.41 eV, 62% of their mean size (0.07 eV without RPBE)", "signs": "agree"}, "clean": {"rev-vdW-DF2": -0.65, "r²SCAN+rVV10": -0.75, "optB88-vdW": -0.67, "RPBE": -0.29}}, "rise_from_the_clean_face_eV": {"rev-vdW-DF2": -0.08, "r²SCAN+rVV10": -0.03, "optB88-vdW": -0.1, "RPBE": -0.09, "range": "0.07 eV, of values near zero (0.07 eV without RPBE)", "signs": "too near zero to tell"}, "in_rev-vdW-DF2": {"bonded": "Si to 1 Si", "bonded_on_the_clean_face": "Si to 1 Si", "bonds_to_the_slab_Å": {"Si1–Si(s)": [2.34]}, "own_bonds_Å": {"Si1–H2": 1.5, "Si1–H3": 1.5, "Si1–H4": 1.5}, "bader_charge_e": 0.06, "bader_charges_e": {"Si1": 2.0, "H2": -0.65, "H3": -0.65, "H4": -0.65}, "work_function_eV": {"the_layer_alone": 4.33, "with_it": 4.4}, "wavenumbers_cm-1": "47 50 165 285 469 470 817 893 894 2110 2130 2130", "to_the_nearest_spectators_Å": ["H2–P(l) 5.27", "Si1–F(l) 5.30"], "structure_Å": "Si1 0.00 0.00 2.30; H2 0.00 1.41 2.80; H3 1.22 -0.70 2.81; H4 -1.22 -0.70 2.80; Si(s) 0.01 -0.01 -0.04; P(l) 0.00 6.65 2.23; F(l) -4.54 2.63 3.04"}, "doubts": ["Some of these results are doubtful; see the notes after them."], "notes_on_the_results": {"doubts": ["In rev-vdW-DF2 2 of 4 starts of SiH3* didn't stay as they were. The lowest of those bonded to a spectator, or changed or pushed off one, 0.38 eV below the given state, which may be short-lived."]}, "run_times": ["a search for a fragment's layers with the learned potential PET-MAD (144 atoms): 3,262 s on 16 vCPUs (AMD EPYC).", "anneals by molecular dynamics, and relaxations with a learned potential, and not DFT (116 atoms): 118 s on one shared H100.", "relaxations with a learned potential, and not DFT, 2 runs (116 to 120 atoms): 1 to 2 s each on one shared H100.", "rev-vdW-DF2 relaxation of a slab in our DFT code, 8 runs (116 to 120 atoms): 76 to 632 s each on 16 vCPUs (AMD EPYC).", "rev-vdW-DF2 single point on a slab in our DFT code, with a search for lower electronic states, 3 runs (116 to 120 atoms): 38 to 450 s each on 16 vCPUs (AMD EPYC, Intel Xeon).", "a search for a fragment's poses with the learned potential PET-MAD (112 atoms): 227 s on 16 vCPUs (AMD EPYC).", "a search for a fragment's poses among spectators with the learned potential PET-MAD (120 atoms): 405 s on 16 vCPUs (AMD EPYC).", "r²SCAN+rVV10 single point on a slab in our DFT code, with a search for lower electronic states, 2 runs (116 to 120 atoms): 237 to 548 s each on 16 vCPUs (AMD EPYC, Intel Xeon).", "optB88-vdW single point on a slab in our DFT code, with a search for lower electronic states, 2 runs (116 to 120 atoms): 47 to 80 s each on 16 vCPUs (AMD EPYC).", "RPBE single point on a slab in our DFT code, with a search for lower electronic states, 2 runs (116 to 120 atoms): 62 to 144 s each on 16 vCPUs (AMD EPYC, Intel Xeon).", "rev-vdW-DF2 force constants of an adsorbate by finite differences in our DFT code (120 atoms): 645 s on 16 vCPUs (Intel Xeon)."]}